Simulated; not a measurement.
{"formula": "Sr3Ag4Zn4", "space_group": "Immm", "property": "relaxed structure and formation energy", "method": {"name": "r²SCAN", "program": "dft", "known_error": "On alloys and other crystals with few anions or none in our tests, it missed measured formation enthalpies by 0.05 eV per atom and volumes by 1.5% on average. Its competing phases and elements may have used any of our builds. Put on one zero, their energies agreed within 0.13 meV per atom in nine of ten, but about one magnetic run in fifty ended in another state."}, "notes": ["A learned potential took the relaxation's first steps, and DFT finished it. No distortion of lower symmetry was looked for, except any that an order of spins or orbitals brings, so the crystal may be unstable against one.", "The hull is built from a list of measured and predicted phases of these elements, in the same method. Most of those were relaxed by a learned potential and then loosely by DFT, which in a few left the potential's cell as it was.", "In our tests the cohesive energies of 22 transition metals missed by 0.4 eV per atom on average, and a compound carries its elements' errors in proportion.", "The states at the Fermi level are averaged over about 0.1 eV.", "A label such as Sr1 counts that element's sites, in the structure's order.", "The formation energy is relative to fcc Sr (ferromagnetic in r²SCAN, unlike the real metal; the moments lower that metal by about 8 meV per Sr atom), fcc Ag and hcp Zn."], "caution": "Some of these results are doubtful; see the notes after them.", "values": {"formation_energy_eV_per_atom": -0.235, "energy_above_hull_meV_per_atom": 40, "cohesive_energy_eV_per_atom": 2.3, "band_gap_eV": 0.0, "states_at_fermi_level_per_eV_per_atom": 0.52, "unenhanced_sommerfeld_coefficient_mJ_per_K2_per_mol_of_atoms": 1.23, "density_g_per_cm3": 5.97, "volume_Å3_per_atom": 24.15, "magnetic_order": "none", "dimensions_of_bonding": 3, "is_polar": false, "nearest_neighbours_Å": {"Ag–Zn": 2.61, "Sr–Ag": 3.39}, "neighbours": {"Sr1": "8 Ag at 3.44 Å and 4 Zn at 3.45 Å", "Sr2": "6 Ag (4 at 3.39 and 2 at 3.42 Å) and 8 Zn (4 at 3.42, 2 at 3.45 and 2 at 3.55 Å)", "Ag1": "2 Zn at 2.61 Å, 1 Ag at 2.79 Å and 6 Sr (2 at 3.42 and 4 at 3.44 Å)", "Ag2": "5 Zn (3 at 2.62 and 2 at 2.68 Å) and 4 Sr at 3.39 Å", "Zn1": "4 Ag (2 at 2.62 and 2 at 2.68 Å), 4 Zn at 3.14 Å and 4 Sr (2 at 3.45 and 2 at 3.55 Å) [distorted cuboctahedron]", "Zn2": "3 Ag (2 at 2.61 and 1 at 2.62 Å) and 6 Sr (4 at 3.42 and 2 at 3.45 Å)"}, "lowest_mixture_of_other_formulas": [{"formula": "SrAg2", "space_group": "Imma", "share_of_atoms": 0.491, "formation_energy_eV_per_atom": -0.287, "structure_is_from": "the Materials Project"}, {"formula": "SrZn5", "space_group": "Pnma", "share_of_atoms": 0.436, "formation_energy_eV_per_atom": -0.26, "structure_is_from": "the Materials Project"}, {"formula": "SrAg", "space_group": "Pnma", "share_of_atoms": 0.073, "formation_energy_eV_per_atom": -0.289, "structure_is_from": "the Materials Project"}], "energy_above_that_mixture_meV_per_atom": 40}, "structure": {"cell": {"a": 4.347, "b": 4.536, "c": 26.951}, "sites": [["Sr", "2a", 0, 0, 0], ["Sr", "4j", 0.5, 0, 0.3504], ["Ag", "4i", 0, 0, 0.4482], ["Ag", "4j", 0.5, 0, 0.1966], ["Zn", "4i", 0, 0, 0.2508], ["Zn", "4j", 0.5, 0, 0.0995]], "relaxed_in": "r²SCAN", "before_relaxation": {"source": "a calculated one from the Alexandria database", "space_group": "Immm", "cell": {"a": 4.393, "b": 4.586, "c": 27.232}, "sites": [["Sr", "2a", 0, 0, 0], ["Sr", "4j", 0.5, 0, 0.3503], ["Ag", "4i", 0, 0, 0.4483], ["Ag", "4j", 0.5, 0, 0.1959], ["Zn", "4i", 0, 0, 0.251], ["Zn", "4j", 0.5, 0, 0.0992]]}}, "notes_on_the_results": {"notes": ["Another structure of this formula, one from Alexandria in space group Immm too but with its atoms arranged differently, lies 6 meV per atom below the crystal. That structure has a formation energy of −0.241 eV per atom and 24.1 Å³ per atom, and is listed with 11 atoms in its primitive cell. On its own mesh of k-points, that structure's gap is zero in r²SCAN.", "No lower state came from starting with parallel spins."]}, "run_times": {"relaxation_and_ground_state": ["The learned potential PET-MAD, first guess at the structure, which DFT may not use (11 atoms): 13 s on 4 vCPUs (AMD EPYC).", "r²SCAN single point, 4 runs (11 atoms): from 9 s (120 k-points, light settings) to 18 s (120 k-points, spin-polarised, light settings) on 4 vCPUs (AMD EPYC), summing to 58 s.", "r²SCAN single point (11 atoms, 432 k-points): 9 s on 16 vCPUs (AMD EPYC).", "r²SCAN relaxation, 2 runs (11 atoms): 10 s (144 k-points, 4 steps) and 17 s (432 k-points, 5 steps) on 16 vCPUs (AMD EPYC).", "r²SCAN single point with band energies (11 atoms, 200 k-points, bands at 171 k-points): 20 s on 16 vCPUs (AMD EPYC).", "Together these used 20 vCPU-minutes."]}}